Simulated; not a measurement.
{"material": "amorphous Hf₂Nb₂O₉ on Si₃Ge", "family": "amorphous insulators on silicon, germanium and other cubic channels", "design": {"channel": "Si3Ge", "host": "Hf", "guest": "Nb", "share": 0.5, "nitrogen": 0}, "what": "band alignment of amorphous Hf₂Nb₂O₉ and Si₃Ge(001), as the mean of 10 stacks", "method": "A stack is periodic, with two abrupt interfaces on Si₃Ge(001), and has no native oxide, interlayer or hydrogen. No fixed charge is added. The insulator has just enough extra anions to take the electrons of the faces' cut bonds. The channel is an unstrained, ordered cell of eight atoms, and not a random alloy. The insulator was melted and quenched between the faces by the learned potential PET-MAD, with every mass set to 25 u, under restraints that keep the channel whole, its back bonds free of anions, the anions apart and the film unpolarised. Then r²SCAN relaxed it for up to about eight steps at one k-point, with the channel's inner planes held, and lined up the two sides by the potentials at their atoms. The insulator's edges are medians over 6 cells of the glass alone, which PET-MAD quenched and r²SCAN relaxed. They are from PBE0 with 1/ε∞ of exact exchange, in one snapshot of PET-MAD's zero-point and 300 K vibrations. The channel's edges are HSE06's at r²SCAN's lattice, with the valence edge raised as spin–orbit coupling raises r²SCAN's. The code is our DFT code, but for the channel's lattice and spin–orbit shift and the glass's ε∞, which are VASP's. VASP is version 6.6.1, in our patched build r9 for the channel, and our patched build r10 for the permittivity. Stacks and cells of the glass are tested by their structures, with limits of our own, and those that fail are left out of the means. A stack fails if no chain of bonds leads through its insulator, if it holds a molecule of N₂, or if it partly crystallised. A cell of the glass fails for either of the last two reasons, and also counts as partly crystallised if neighbouring cations' bond-order vectors q₆ overlap by over 0.5 on average. One with a bond between two anions is also run in r²SCAN on 2×2×2 k-points, and fails unless it has a gap of at least 0.5 eV there. Any that fail several tests are counted under only one. The method's own check against measurements was made without these tests. In 1 of the 6 cells of the glass that count, the relaxation stopped with a force of over 0.1 eV/Å left. The largest is 0.22 eV/Å. In 5 of the 6 cells of the glass that count, the conduction edge passes over a different number of empty levels in the snapshot than at rest, so its shift with the vibrations is partly a change of level. PET-MAD gives forces in two ways, as the gradient of its energy and by a quicker direct prediction, which needn't agree with it. The glass alone was quenched with the gradient. The stacks, and the glasses in the method's own check against measurements, were quenched with the direct forces. On average, the middles of the stacks' films are 84% as dense as the glass. In 1 of the 10 stacks that count, the potential bends inside the channel as if that had lost electrons to the film. The optical permittivity is from r²SCAN in VASP.", "check_against_measurements": {"summary": "This method failed its check, against internal photoemission from one group on 12 channels and photoemission from seven groups on silicon. Between channels, a change in the insulator's conduction edge over the channel's valence edge was 0.68 eV off (root mean square), where 0.5 was allowed and predicting no change gives 0.70. A change of insulator was 0.69 eV off for electrons, against 0.64, and 0.87 for holes, against 0.92. Without silica, both were about twice as far off as predicting no change. Against internal photoemission, the conduction edges of insulators other than silica lay 0.5 eV too low on silicon, on average, and 0.5 eV too high on germanium. Barriers for holes were 0.7 eV too high on average, and Al₂O₃'s and HfO₂'s on silicon 0.9 to 2.3 eV too high. Nine of the alloy channels weren't compared, SiGe among them. The channel's gap, which the barrier for electrons subtracts, is unchecked, as are the density, the permittivity and the bonds.", "properties": {}}, "caveats": ["The potential feels no long-range field, and it sets where the ions near the interface end up, and so the interface's dipole. Melting eight pairs again in r²SCAN moved their mean barriers by up to 0.7 eV, and the standard errors leave that out.", "A stack has a gap if r²SCAN gives it over 0.3 eV at its one k-point. The others are averaged in, and the mean is unsound if they are the majority.", "By our own rule, a cell is partly crystallised if its cations' strongest Bragg peak is over half a perfect crystal's. Glassy ones have 0.15 to 0.4 of it, and some lie between.", "The hybrid's gaps of these glasses can miss those of real films by about 2 eV either way. Silica's is 9.9 eV against a measured 8.9 (Afanas'ev and Stesmans, 2000)."], "against_photoemission": "This very pair wasn't compared. In the check's Al₂Hf₂O₇ on Si, the insulator's conduction edge over the channel's valence edge is 0.76 eV below one group's measured value, and the barrier for holes is 1.77 eV above one group's measured value. In the check's HfO₂ on Si, the insulator's conduction edge over the channel's valence edge is 0.65 eV below the median of 3 series of measurements (whose values span 0.1 eV), and the barrier for holes is 1.12 eV above the median of 6 series of measurements (whose values span 0.6 eV). In the check's Hf₀.₇Si₀.₃O₂ on Si, the insulator's conduction edge over the channel's valence edge is 0.37 eV below the median of 2 series of measurements (whose values span 0.5 eV), and the barrier for holes is 1.20 eV above the median of 2 series of measurements (whose values span 0.6 eV). In the check's Hf₀.₉Si₀.₁O₂ on Si, the insulator's conduction edge over the channel's valence edge is 0.25 eV below one group's measured value, and the barrier for holes is 0.63 eV above one group's measured value. This design may miss by another amount.", "percent_of_stacks_with_a_gap": 60.0, "channel_gap_ev": 0.915, "values": {"electron_barrier_ev": 0.691, "hole_barrier_ev": 3.816, "insulator_gap_ev": 5.422, "density_g_cm3": 6.002, "optical_permittivity": 4.048}, "standard_errors_of_sampling": {"electron_barrier_ev": 0.132, "hole_barrier_ev": 0.113, "insulator_gap_ev": 0.12, "density_g_cm3": 0.092, "optical_permittivity": 0.086}, "standard_deviation_between_stacks_ev": 0.328, "with_the_glass_edges_from": {"r2scan": {"electron_barrier_ev": -0.009, "hole_barrier_ev": 2.894}, "hse06": {"electron_barrier_ev": 0.375, "hole_barrier_ev": 3.586}, "dielectric_dependent_pbe0_at_rest": {"electron_barrier_ev": 0.769, "hole_barrier_ev": 3.962}}, "tests_of_the_structures": {"stacks": {"calculated": 10, "passed": 10}, "cells_of_the_glass": {"calculated": 6, "passed": 6}}, "definitions": "The barrier for holes is the channel's valence edge less the insulator's, and that for electrons is the insulator's conduction edge less the channel's. By our own rule, the glass's valence edge passes over one filled level for every 20 anions, which in oxides usually puts it 0.2 to 0.7 eV under the highest, and with nitrogen can put it further. Its conduction edge passes over up to as many empty levels that are spread over fewer than ten atoms.", "run_times": ["r²SCAN and HSE06 on the channel's crystal in our DFT code (8 atoms): 120 s on 16 vCPUs (Intel Xeon).", "melt and quench of the insulator on the channel with PET-MAD, 10 runs (221 atoms): 998 to 1,683 s each on 16 vCPUs (AMD EPYC).", "r²SCAN relaxation of the stack in our DFT code, 10 runs (221 atoms): 234 to 936 s each on 16 vCPUs (AMD EPYC, Intel Xeon).", "melt, quench and vibrations of the glass with PET-MAD, on its energy's gradient, 6 runs (104 atoms): 3,554 to 3,708 s each on 4 vCPUs (AMD EPYC).", "r²SCAN relaxation of the glass in our DFT code, 6 runs (104 atoms): 164 to 990 s each on 16 vCPUs (AMD EPYC, Intel Xeon).", "levels of the glass in our DFT code, once with HSE06 and twice with dielectric-dependent PBE0, 6 runs (104 atoms): 339 to 436 s each on 16 vCPUs (AMD EPYC)."]}